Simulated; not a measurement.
{"formula": "CsTl2PaBr8", "space_group": "P2/m", "property": "refractive index and optical absorption", "method": {"name": "r²SCAN+rVV10 by independent particles, moved to HSE06's gap, without excitons, local fields, phonons or spin–orbit coupling", "program": "dft", "known_error": "In our tests on 54 crystals with direct gaps over 1.2 eV, it missed the refractive index measured below the gap by 3% on average, while Abbe numbers were about a quarter too high, and absorption near the edge was often only half the measured."}, "notes": ["If p, d or f levels of Tl and Pa form a band edge, spin–orbit coupling mixes them, which can brighten a weak or forbidden transition, though not one that parity forbids. r²SCAN+rVV10 misplaces the f levels of Pa, so the transitions from or to them are unreliable.", "The onsets share the error of HSE06's gap. In our three tests on gaps that end in an empty f level, HSE06 without spin–orbit coupling lay 0 to 1.1 eV above the measured optical gap.", "In our tests on five halides of Tl or Pb, HSE06's gap with the coupling was 0.4 to 1.0 eV narrower than the measured one.", "Coordinates of k are in the reciprocal axes of the conventional cell.", "The remaining notes are on the crystal's structure and ground state.", "Few compounds of Pa have been made, so a missing competing phase is likelier than usual.", "Where empty 5f levels set the gap, that in r²SCAN+rVV10 can be far narrower than a hybrid functional's, and we haven't tested it against measurement.", "With spin–orbit coupling a gap in r²SCAN+rVV10 is usually too narrow, so it needn't be nearer the real one than the gap without."], "caution": "Some of these results are doubtful; see the notes after them.", "structure": {"cell": {"a": 6.29, "b": 10.359, "c": 7.573, "beta": 111.76}, "sites": [["Cs", "1a", 0, 0, 0], ["Tl", "2l", 0.5, 0.2198, 0.5], ["Pa", "1b", 0, 0.5, 0], ["Br", "2m", 0.6188, 0, 0.2861], ["Br", "2n", 0.4447, 0.5, 0.2261], ["Br", "4o", 0.0594, 0.31, 0.7732]], "relaxed_in": "r²SCAN+rVV10", "starting_structure": "a calculated one from the Alexandria database"}, "values": {"refractive_index_at_long_wavelengths": 1.96, "electronic_permittivity": 3.85, "refractive_index_at_589_nm": 2.08, "refractive_index_at_589_nm_by_polarisation": {"at 17° from a": 2.02, "at 39° from c": 2.06, "along b": 2.15}, "birefringence_at_long_wavelengths": 0.084, "birefringence_at_589_nm": 0.132, "abbe_number": null, "onset_of_direct_absorption_at_1_per_μm_eV": 2.49, "onset_above_band_gap_eV": 0.32, "onset_of_direct_absorption_at_10_per_μm_eV": 2.88, "direct_absorption_at_589_nm_per_μm": 0, "efficiency_of_an_ideal_solar_cell_0.5_μm_thick_by_direct_absorption_percent": 10.5}, "ground_state": {"method": "r²SCAN+rVV10", "program": "dft", "energy_above_hull_meV_per_atom": 82, "magnetic_order": "none"}, "notes_on_the_results": {"notes": ["Every transition is moved up by 0.99 eV, which makes the least direct gap 2.19 eV, as in HSE06. That is also its band gap, to within 0.02 eV.", "The transition across r²SCAN+rVV10's least direct gap, at a point near k = (0.26, 0, −0.3), is forbidden or nearly so: its Kane energy 2|p|²/m is under 0.01 eV. No transition at that point up to 3.0 eV higher has a mean Kane energy of 1 eV.", "Direct absorption that is under 1 per μm, but can still matter in a thick piece, begins at the least direct gap of 2.19 eV.", "The polarisations' onsets lie close together: their spread, from where one reaches 1 per μm to where all do, is 0.02 eV.", "Up to 9 eV, the mean ε₂, smoothed by 0.1 eV, has peaks of 0.82 at 2.9 eV, 2.1 at 3.9 eV, 1.7 at 5.0 eV and 7.2 at 6.5 eV.", "The mean index rises by 0.2776 from 656 to 486 nm, for an Abbe number of 3.9, which doesn't count, since the crystal absorbs at or near those wavelengths.", "Sunlight (AM1.5G) offers 11.1 mA/cm² above the band gap of 2.17 eV, of which a film 500 nm thick on a mirror, with no reflection at its front, absorbs 6.2. With only the radiative loss of a perfect absorber with that gap, a film's efficiency would be 10.5%.", "Spin–orbit coupling, which is left out, narrows the least direct gap by 0.18 eV, and may move the onsets by as much. The absorption at 589 nm could then be much stronger.", "The remaining notes are on the crystal's structure and ground state.", "The crystal's relaxation moved far from the starting structure."]}, "run_times": {"this_property": ["HSE06 single point with band energies (12 atoms, 40 k-points, bands at 7 k-points): 3.0 min on 32 vCPUs (Intel Xeon).", "r²SCAN+rVV10 single point with independent-particle optics (12 atoms, 40 k-points, 141 bands, k·p interpolation between the k-points): 93 s on 4 vCPUs (Intel Xeon).", "r²SCAN+rVV10 single point with independent-particle optics (12 atoms, 40 k-points, 1 k-point for the optics, 34 empty bands): 62 s on 4 vCPUs (Intel Xeon).", "Together these used 1.8 vCPU-hours."]}}